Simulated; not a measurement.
{"formula": "K3AgCu2Br8", "space_group": "P-3m1", "property": "electric field gradients and quadrupole couplings", "method": {"name": "r²SCAN+U+rVV10 (U = 3 eV on Cu)", "program": "dft", "known_error": "In our tests on 74 crystals, none a known magnet or with a U, 83 quadrupole couplings lay typically 10% from the measured ones, but small ones can be far off, and in four salts with nearly degenerate d orbitals Fe's Mössbauer splittings were mostly 1.6 to 3 times too large."}, "notes": ["The gradients are for atoms at rest. Vzz is the tensor's principal value of largest size. A coupling is the size of eQVzz/h, for the isotope's tabulated quadrupole moment Q (Stone, IAEA, INDC(NDS)-0833, 2021). A site's number counts its element's sites in the structure's order.", "The gradients are those of the magnetic state, whose order, uneven filling of the orbitals or slight distortion can give a site a gradient or an asymmetry that the structure's symmetry forbids. Where it makes a site's atoms differ, the largest is given. An NQR line leaves out the hyperfine field of that order, which would split it.", "The remaining notes are on the crystal's structure and ground state.", "r²SCAN+U+rVV10 can choose the wrong magnetic order, or give one to a crystal that really has none."], "caution": "The crystal's structure or ground state is in some doubt; see the notes after the results.", "values": {"sites": {"K1": {"Vzz_1e21_V_per_m2": -0.8, "asymmetry": 0.0, "isotope": "39K", "quadrupole_coupling_size_MHz": 1.16, "highest_NQR_line_MHz": 0.58}, "K2": {"Vzz_1e21_V_per_m2": -1.47, "asymmetry": 0.0, "isotope": "39K", "quadrupole_coupling_size_MHz": 2.14, "highest_NQR_line_MHz": 1.07}, "Ag": {"Vzz_1e21_V_per_m2": -0.37, "asymmetry": 0.0}, "Cu": {"Vzz_1e21_V_per_m2": -6.06, "asymmetry": 0.0, "Vzz_axis": "along c (towards a neighbouring Br)", "isotope": "63Cu", "quadrupole_coupling_size_MHz": 32.2, "highest_NQR_line_MHz": 16.1}, "Br1": {"Vzz_1e21_V_per_m2": 14.6, "asymmetry": 0.0, "isotope": "79Br", "quadrupole_coupling_size_MHz": 109, "highest_NQR_line_MHz": 54.4}, "Br2": {"Vzz_1e21_V_per_m2": 36.6, "asymmetry": 0.02, "isotope": "79Br", "quadrupole_coupling_size_MHz": 273, "highest_NQR_line_MHz": 137}}}, "structure": {"cell": {"a": 7.244, "c": 9.288}, "sites": [["K", "1a", 0, 0, 0], ["K", "2d", "1/3", "2/3", 0.3943], ["Ag", "1b", 0, 0, 0.5], ["Cu", "2d", "1/3", "2/3", 0.8141], ["Br", "2d", "1/3", "2/3", 0.0598], ["Br", "6i", 0.1668, 0.8332, 0.6814]], "relaxed_in": "r²SCAN+U+rVV10 (U = 3 eV on Cu)", "starting_structure": "a calculated one from the Alexandria database"}, "ground_state": {"method": "r²SCAN+U+rVV10", "program": "dft", "energy_above_hull_meV_per_atom": 67, "magnetic_order": "antiferromagnetic", "kind_of_order_is_decided_in_this_method": false}, "notes_on_the_results": {"notes": ["By Löwdin's projections, Cu's d orbitals hold 9.72 electrons, and dxy + dx²−y² − (dxz + dyz)/2 − dz² is +0.01, with z along the axis of Vzz. These counts move charge from anions to cations, so they compare only between sites with like neighbours, and to about 0.03 electron. A positive imbalance makes Vzz more positive, but uneven p orbitals, which aren't counted, often outweigh it.", "At K1, K2, Ag, Br1 and Br2, a coarser mesh of k-points may change the gradient by up to a quarter, or by 0.04 × 10²¹ V/m² where it is small.", "The remaining notes are on the crystal's structure and ground state.", "The magnetic order is undecided, since the lowest states are too close to rank with confidence.", "The ground state's Fermi level lies about 0.2 eV below a gap of about 3.0 eV, with 2 holes between them for every 14 atoms.", "The crystal comes out as a metal with its U, which suits insulators: a U favours moments, and an order of charges or orbitals that would open a gap can be missed."]}, "run_times": {"this_property": ["r²SCAN+U+rVV10 single point with electric field gradients, 2 runs (14 atoms, spin-polarised): 80 s (288 k-points) and 2.1 min (525 k-points) on 16 vCPUs (Intel Xeon).", "r²SCAN+U+rVV10 single point (14 atoms, 288 k-points, spin-polarised): 2.7 min on 16 vCPUs (Intel Xeon).", "Together these used 98 vCPU-minutes."]}}